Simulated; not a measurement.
{"formula": "Ba2Ag4Bi3Sb", "space_group": "P-4m2", "property": "Mössbauer parameters", "of": {"nucleus": "121Sb"}, "method": {"name": "r²SCAN+rVV10", "program": "dft", "known_error": "In our tests its isomer shifts missed 16 measured ones by 0.5 mm/s on average, and its quadrupole couplings missed 83 measured ones of various elements, three of them Sb's, by 10% in the median."}, "notes": ["The parameters are for atoms at rest. Velocities are for the γ ray of 37.13 keV. The coupling is eQVzz, for the ground level's tabulated quadrupole moment Q of −543 mb (Stone, IAEA, INDC(NDS)-0833, 2021).", "The isomer shift is against InSb, from the density at the nucleus by a straight line that is fitted to the measured shifts of 16 sites. In our tests that line put InSb itself at +0.47 mm/s, and not at zero. How well it ranks similar crystals hasn't been tested.", "Spin–orbit coupling is left out, which can move the gradients at and beside Bi and Sb. In our tests it moved some heavy elements' by next to nothing, and Bi's in Bi₂Se₃ by over half."], "structure": {"cell": {"a": 4.89, "c": 11.841}, "sites": [["Ba", "2g", 0, 0.5, 0.2427], ["Ag", "1a", 0, 0, 0], ["Ag", "1b", 0.5, 0.5, 0], ["Ag", "2g", 0, 0.5, 0.6313], ["Bi", "1c", 0.5, 0.5, 0.5], ["Bi", "2g", 0, 0.5, 0.8672], ["Sb", "1d", 0, 0, 0.5]], "relaxed_in": "r²SCAN+rVV10", "starting_structure": "a calculated one from the Alexandria database"}, "values": {"sites": {"Sb": {"isomer_shift_mm_per_s": -1.68, "quadrupole_coupling_mm_per_s": 11.49, "Vzz_1e21_V_per_m2": -26.2, "asymmetry": 0, "Vzz_axis": "along c"}}}, "ground_state": {"method": "r²SCAN+rVV10", "program": "dft", "energy_above_hull_meV_per_atom": 42, "magnetic_order": "none"}, "notes_on_the_results": {"notes": ["By Löwdin's projections, Sb's valence shell holds 1.76 s and 3.62 p electrons, of which the p orbital along the axis of Vzz holds 1.41 electrons, and the two across it 1.11 each on average. These counts move charge from anions to cations, so they compare only between sites with like neighbours, and to about 0.03 electron. In our tests such counts followed large changes of a gradient, but not always those of about 10%. In a few test crystals an s electron was worth about −19 mm/s of shift, and a p electron +1."]}, "run_times": {"this_property": ["r²SCAN+rVV10 single point with electric field gradients, 2 runs (10 atoms): 23 s (648 k-points) and 30 s (1,440 k-points) on 16 vCPUs (AMD EPYC).", "r²SCAN+rVV10 single point (10 atoms, 294 k-points): 50 s on 4 vCPUs (AMD EPYC).", "Together these used 17 vCPU-minutes."]}}